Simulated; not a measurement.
{"formula": "Li4OsH6", "space_group": "R-3c", "property": "spin–orbit splittings at the band edges", "method": {"name": "r²SCAN with spin–orbit coupling", "program": "dft", "known_error": "In our tests on 11 semiconductors with no atom heavier than tellurium, r²SCAN's split-off energies were typically 5% under the measured ones (in Carrier and Wei, arXiv:cond-mat/0403409), while its gaps are usually too narrow, and its spin splittings have had only one test against measurement (Sakano et al., arXiv:1205.3005)."}, "notes": ["The bands, and so the gap, were made self-consistent with spin–orbit coupling, with no atom moved.", "The crystal has an inversion, which with time reversal keeps every level twofold, so no band's spins are split.", "The remaining notes are on the crystal's structure and ground state.", "The gap in r²SCAN is typically 20 to 30% too narrow, by our tests.", "With spin–orbit coupling a gap in r²SCAN is usually too narrow, so it needn't be nearer the real one than the gap without."], "values": {"r²SCAN_gap_without_the_coupling_eV": 3.18, "r²SCAN_gap_with_the_coupling_eV": 2.9, "valence_top_at": "Γ", "conduction_bottom_at": "Γ", "valence_spin_splitting_meV": 0, "valence_spin_splitting_coefficient_α_eV_Å": 0, "conduction_spin_splitting_meV": 0, "conduction_spin_splitting_coefficient_α_eV_Å": 0}, "structure": {"cell": {"a": 8.201, "c": 10.082}, "sites": [["Li", "6a", 0, 0, 0.25], ["Li", "18e", 0.4022, 0, 0.25], ["Os", "6b", 0, 0, 0], ["H", "36f", 0.0461, 0.1892, 0.4015]], "relaxed_in": "r²SCAN", "starting_structure": "a calculated one from the Materials Project"}, "ground_state": {"method": "r²SCAN", "program": "dft", "energy_above_hull_meV_per_atom": 0, "magnetic_order": "none"}, "notes_on_the_results": {"notes": ["Without the coupling, the valence edge at Γ has three levels within 128 meV. With it, the second pair of levels there lies 386 meV lower than the first, and the third 492 meV lower. The closest fit to one threefold level has a split-off energy of 428 meV, with the reverse of the coupling's sign in p orbitals. That doesn't count as a value, since without the coupling another level lies only 211 meV beyond them, and may be among those pairs.", "Without the coupling, the conduction edge isn't a threefold level that lies clear of the other bands, so it gets no split-off energy."]}, "run_times": {"this_property": ["r²SCAN+SOC single point with band energies (22 atoms, 54 k-points, with a search for the band edges over many further k-points): 6 s on 16 vCPUs (AMD EPYC)."]}}